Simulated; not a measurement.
{"formula": "ZnNiCoF6", "space_group": "P-31c", "property": "lattice thermal conductivity", "of": {"temperature_K": 600}, "method": {"name": "the phonons' Boltzmann equation with three-phonon, four-phonon and isotope scattering but none by spins, and wave-like tunnelling between branches, on forces from r²SCAN+U", "program": "The DFT code, phono3py 4.13 and FourPhonon 1.3, with our own scripts for the force constants", "known_error": "In our tests near 300 K, some in PBEsol, crystals that were too anharmonic for this method or had imaginary modes came out at 0.3 to 4 times the measured value."}, "notes": ["The crystal is taken as perfectly ordered, and any mixing of its elements on one kind of site, as in a solid solution, would usually lower the conductivity, and greatly if their masses differ widely.", "The forces are those of the ferrimagnetic state that was calculated, at 0 K. Heat that the spins carry is left out, and so is their scattering of phonons. That scattering would lower the lattice's part, above all where the spins are disordered. In our test at 300 K, MnF₂, MnO and MnTe, and NiO and Fe₂O₃ with a U, came out at 0.7 to 1.4 times their measured conductivities, but Cr₂O₃ at 3.4 times.", "Wavevectors q are in the reciprocal axes of the conventional cell.", "The remaining notes are on the crystal's structure and ground state.", "In our tests on five chlorides and bromides, the gap in r²SCAN with a U was up to 1.5 eV too narrow. We have tested no fluoride, whose gap may be several eV too narrow.", "r²SCAN+U can choose the wrong magnetic order, or give one to a crystal that really has none."], "caution": "Some of these results are doubtful; see the notes after them.", "structure": {"cell": {"a": 5.154, "c": 8.751}, "sites": [["Zn", "2c", "1/3", "2/3", 0.25], ["Ni", "2b", 0, 0, 0], ["Co", "2d", "2/3", "1/3", 0.25], ["F", "12i", -0.0026, 0.3284, 0.6273]], "relaxed_in": "r²SCAN+U (U = 2.4 eV on Ni and 2.3 eV on Co)", "starting_structure": "a calculated one from the Alexandria database"}, "values": {"conductivity_W_per_m_K": null}, "ground_state": {"method": "r²SCAN+U", "program": "dft", "energy_above_hull_meV_per_atom": 36, "magnetic_order": "ferrimagnetic"}, "notes_on_the_results": {"notes": ["The conductivity isn't settled, since in displacements as large as thermal motion's at 600 K the cubic forces are 30.1% of the harmonic ones, and we trust force constants of the lattice at rest only up to 30%. Its phonons' widths are on average 5.4% of their frequencies. The fitted force constants give no imaginary phonon.", "The solution itself came to 3.65 W/(m K), as a mean over directions. That and the figures below may be far off, and count as no values. In our tests, crystals that were too anharmonic mostly came out at 0.4 to 0.9 times their measured conductivities, but CuI at 4 times. The force constants were fitted to the forces in 78 randomly displaced supercells, with Born charges found by perturbation theory with PBEsol+U, on the crystal as relaxed in that, with a U of 3.32 eV on Co and 6.2 eV on Ni.", "By direction, the solution came to 3.74 W/(m K) in the plane of a and b, and 3.46 along c.", "The heat capacity is 3.55 MJ/(m³ K). In displacements as large as classical thermal motion's, the cubic forces are 30% of the harmonic ones. The strongest bonds set that figure, which says little of a loosely held atom. Over all the modes, most of which carry little heat, the phonons' widths are on average 5.4% of their frequencies. Four-phonon collisions make 12% of the scattering of those that carry the heat.", "Half of the heat is carried by phonons below 68 cm⁻¹, and nine tenths below 199, in a spectrum that reaches 509. Half is carried by free paths of over 11 nm, in modes that hold 1.1% of the heat capacity. Half is carried by phonons that are faster than 2.9 km/s, and half by those that live longer than 3.3 ps. These medians follow whichever modes still carry the heat, so more scattering can raise them.", "By frequency, in steps of 50 cm⁻¹ from zero, the shares of the heat are 35, 34, 12, 8, 5 and 2%, with 3% above 300. By branch, counted from the lowest at each wavevector, the first 6 carry 25, 16, 22, 3, 3 and 2%, and the other 48 together 28%.", "These are the 8 modes with the largest shares of the heat on this mesh of 405 wavevectors, each with its number of equivalent wavevectors, its frequency, speed and lifetime, and their joint share: branch 3 at q = (1/9, 0, 0), ×6, 50 cm⁻¹, 5.9 km/s, 10 ps, 6.6%; branch 1 at q = (1/9, 0, 1/5), ×12, 28 cm⁻¹, 2.6 km/s, 26 ps, 5.5%; branch 3 at q = (1/9, 0, 1/5), ×12, 67 cm⁻¹, 5.7 km/s, 4.3 ps, 4.5%; branch 1 at q = (1/9, 0, 0), ×6, 24 cm⁻¹, 2.9 km/s, 27 ps, 4.4%; branch 3 at q = (0, 0, 1/5), ×2, 38 cm⁻¹, 4.9 km/s, 21 ps, 3.1%; branch 2 at q = (1/9, 0, 1/5), ×12, 36 cm⁻¹, 3.2 km/s, 8.9 ps, 3.0%; branch 2 at q = (1/9, 0, 0), ×6, 29 cm⁻¹, 3.4 km/s, 12 ps, 2.6%; branch 1 at q = (1/9, 0, 2/5), ×12, 46 cm⁻¹, 3.1 km/s, 9.4 ps, 2.2%. The modes nearest Γ also stand for the longer waves that the mesh misses, so their shares, and those of the lowest frequencies, depend on the mesh.", "It would be 11% higher without four-phonon scattering, the same with one isotope of each element, and the same by relaxation times. Tunnelling between modes gives 19% of it, or 0.70 W/(m K), which is left out of the shares of the heat above. Our own correction for the longest sound waves, which phono3py's mesh samples poorly, gives 11% of the conductivity. In grains of 100 nm, whose walls scatter every phonon, it is 3.10 W/(m K), or 85% as much. That includes 0.70 W/(m K) of tunnelling, which was calculated again with the walls' scattering added to the modes' widths. Of the heat in those grains, tunnelling aside, half is carried below 83 cm⁻¹ and nine tenths below 214, and the lowest three branches carry 57%. With tunnelling, the conductivity within such a grain is 3.19 W/(m K) along a, 3.19 along b and 2.94 along c. Tunnelling isn't calculated again for the mean values without four-phonon scattering and with one isotope of each element, but is held at 0.70 W/(m K).", "By the fitted force constants, the lowest optical mode at Γ is 82 cm⁻¹, moving the atoms mostly along c, with 47% of its kinetic energy on Zn, 39% on Co and 15% on F; and the lowest mode of the waves that double the cell, at A, is 65 cm⁻¹, moving the atoms mostly perpendicular to c, with 38% of its kinetic energy on F, 24% on Zn, 20% on Co and 18% on Ni. A mode can be low because its atoms are heavy, so these shares needn't show which atom is held most loosely.", "At 600 K its phonons are strongly damped. Heat then also shifts their frequencies, which is left out, and can change the value by a third or more.", "A separate calculation of its harmonic spectrum, by frozen waves, found no imaginary mode at its own wavevectors."]}, "run_times": {"this_property": ["Drawing of randomly displaced supercells: 2 s on 4 vCPUs (AMD EPYC).", "r²SCAN+U single point, 82 runs (spin-polarised): from 13 s (54 atoms, 6 k-points) to 73 s (90 atoms, 2×2×2 k-mesh) on 16 vCPUs (AMD EPYC), summing to 50 min.", "PBEsol+U single point, 5 runs (18 atoms, spin-polarised): from 8 s (48 k-points) to 27 s (320 k-points) on 4 vCPUs (AMD EPYC), summing to 61 s.", "PBEsol+U search for the lowest filling of the orbitals, 2 runs (18 atoms, 18 k-points, spin-polarised, light settings): 8 to 24 s each on 4 vCPUs (AMD EPYC).", "PBEsol+U relaxation (18 atoms, 48 k-points, spin-polarised, 5 steps): 20 s on 4 vCPUs (AMD EPYC).", "PBEsol+U single point with band energies, 2 runs (18 atoms, 320 k-points, spin-polarised): 10 s (bands at 3 k-points) and 11 s (bands at 51 k-points) on 16 vCPUs (AMD EPYC).", "PBEsol+U DFPT permittivity and Born charges with their ground state (18 atoms, 48 k-points, further k-points of its own for the field's response, spin-polarised): 54 s on 16 vCPUs (AMD EPYC).", "phono3py and FourPhonon, phonon Boltzmann transport with three-phonon scattering and randomly sampled four-phonon processes, after a fit of force constants to given forces (18 atoms, 405 three-phonon q-points): 4.8 min on 16 vCPUs (AMD EPYC).", "Together these used 15 vCPU-hours."]}}